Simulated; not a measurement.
{"formula": "LaRuIrP2", "space_group": "P4/nmm", "property": "electric field gradients and quadrupole couplings", "method": {"name": "r²SCAN", "program": "dft", "known_error": "These runs use's own PAW data, which differ from the ground state's."}, "notes": ["The gradients are for atoms at rest. Vzz is the tensor's principal value of largest size. A coupling is the size of eQVzz/h, for the isotope's tabulated quadrupole moment Q (Stone, IAEA, INDC(NDS)-0833, 2021). A site's number counts its element's sites in the structure's order.", "Spin–orbit coupling is left out, which can move the gradients at and beside Ir. In our tests it moved some heavy elements' by next to nothing, and Bi's in Bi₂Se₃ by over half."], "caution": "Some of these results are doubtful; see the notes after them.", "values": {"sites": {"La": {"Vzz_1e21_V_per_m2": -1.54, "asymmetry": 0.0, "isotope": "139La", "quadrupole_coupling_size_MHz": 7.66, "highest_NQR_line_MHz": 1.64}, "Ru": {"Vzz_1e21_V_per_m2": 0.74, "asymmetry": 0.0, "isotope": "101Ru", "quadrupole_coupling_size_MHz": 8.25, "highest_NQR_line_MHz": 2.48}, "Ir": {"Vzz_1e21_V_per_m2": 0.57, "asymmetry": 0.0, "Vzz_axis": "along c (towards a neighbouring P)", "isotope": "191Ir", "quadrupole_coupling_size_MHz": 11.2, "highest_NQR_line_MHz": 5.61}, "P1": {"Vzz_1e21_V_per_m2": -3.09, "asymmetry": 0.0}, "P2": {"Vzz_1e21_V_per_m2": -0.21, "asymmetry": 0.0}}}, "structure": {"origin_choice": 2, "cell": {"a": 4.23, "c": 9.491}, "sites": [["La", "2c", 0.25, 0.25, 0.2603], ["Ru", "2a", 0.75, 0.25, 0], ["Ir", "2c", 0.25, 0.25, 0.6115], ["P", "2b", 0.75, 0.25, 0.5], ["P", "2c", 0.25, 0.25, 0.8766]], "relaxed_in": "r²SCAN", "starting_structure": "a calculated one from the Open Quantum Materials Database"}, "ground_state": {"method": "r²SCAN", "program": "dft", "energy_above_hull_meV_per_atom": 0, "magnetic_order": "none"}, "notes_on_the_results": {"notes": ["At Ir, a coarser mesh of k-points changes the gradient by 13%.", "By Löwdin's projections in the DFT code, Ir's d orbitals hold 8.02 electrons, and dxy + dx²−y² − (dxz + dyz)/2 − dz² is −0.18, with z along the axis of Vzz. These counts move charge from anions to cations, so they compare only between sites with like neighbours, and to about 0.03 electron. A positive imbalance makes Vzz more positive, but uneven p orbitals, which aren't counted, often outweigh it.", "The gradient at Ir is less sure than the known error says.", "At La, Ru, P1 and P2, a coarser mesh of k-points may change the gradient by up to a quarter, or by 0.04 × 10²¹ V/m² where it is small."]}, "run_times": {"this_property": ["r²SCAN single point with electric field gradients (10 atoms, 2,352 k-points): 2.4 min on 4 vCPUs (Intel Xeon).", "r²SCAN single point with electric field gradients on a coarser k-mesh as a check (10 atoms, 1,152 k-points): 44 s on 4 vCPUs (Intel Xeon).", "r²SCAN single point (10 atoms, 576 k-points): 23 s on 4 vCPUs (AMD EPYC).", "Together these used 14 vCPU-minutes."]}}